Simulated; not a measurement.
{"formula": "Ta5Mn4Ru", "space_group": "P4/mmm", "property": "magnetic ground state among collinear orders", "method": {"name": "r²SCAN", "program": "dft", "known_error": "On metals of V to Ni other than oxides and halides in our tests, it told rightly whether a magnet has a net moment or is an antiferromagnet in 82 of 96, made strong magnets' net moments 14% too large on average, and gave moments to 13 of 22 that have no magnetic order. Its competing phases and elements may have used any of our builds. Put on one zero, their energies agreed within 0.13 meV per atom in nine of ten, but about one magnetic run in fifty ended in another state."}, "notes": ["The values leave out spin–orbit coupling."], "values": {"magnetic_order": "none", "kind_of_order_is_decided_in_this_method": true, "net_moment_μB_per_formula_unit": 0.0}, "structure": {"cell": {"a": 3.064, "c": 15.372}, "sites": [["Ta", "1a", 0, 0, 0], ["Ta", "2g", 0, 0, 0.1966], ["Ta", "2g", 0, 0, 0.3929], ["Mn", "2h", 0.5, 0.5, 0.099], ["Mn", "2h", 0.5, 0.5, 0.2977], ["Ru", "1d", 0.5, 0.5, 0.5]], "relaxed_in": "r²SCAN", "starting_structure": "a calculated one from the Open Quantum Materials Database"}, "ground_state": {"method": "r²SCAN", "program": "dft", "energy_above_hull_meV_per_atom": 2}, "notes_on_the_results": {"notes": ["No lower state came from starting with parallel or opposed spins."]}}